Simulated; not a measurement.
{"film": "amorphous Ga–Zn oxide (Ga:Zn = 5:1)", "defect": "an oxygen vacancy", "method": "Plane-wave PAW DFT in VASP 6.6.1, with the potentials In_d, Ga_d_GW, Zn, O and H, at 450 eV, in a periodic amorphous cell of about 72 metal atoms, made self-consistent at the one k-point (¼, ¼, ¼). Each run begins with a rough one in PBEsol, which in a charged cell gives a BRMIX warning, as it starts from neutral atoms. Every run is a single point at a structure that r²SCAN relaxed in our DFT code, in a cell that a learned potential had quenched. A defect's structure is a minimum from a search about one site. It needn't be the lowest there, nor its charge the stable one. The cell has one defect for about 100 O, and a uniform background cancels any charge. Its O are matched to the perfect film's by the least movement, which also names any vacant site, and a distance from the defect is from the nearest of that site and its H. r²SCAN and LAK are meta-GGAs, and HSE06 is a screened hybrid. A hyperfine coupling, as ESR or ENDOR sees it, is between the cell's one unpaired electron and a nucleus, with the atoms at rest, scalar relativity and no spin–orbit coupling. It has an isotropic (Fermi contact) part and a dipolar one, and its principal values include both. The core's polarisation is included for O, and left out for the metals. The nuclear g-factors are 5.586 for ¹H, −0.758 for ¹⁷O, 1.231 for ¹¹⁵In, 1.344 for ⁶⁹Ga and 0.350 for ⁶⁷Zn, from PySCF's table. An atom's spin is that within its own sphere, so the atoms' spins add up to less than one, and H's small sphere holds only about 37% of a neutral H atom's. The spread is the share of the atoms over which the spin lies, by the participation ratio of their spins' sizes. The pattern's standard deviation is that in field of all the ESR lines together, resolved splittings included, from the couplings of all the cell's In, Ga and H, taken as those isotopes, over all directions, at a g of 2 and in a much greater field. It isn't one line's width, and where one nucleus gives most of it, ESR may see separate lines. In, Ga and Zn count as bonded to O within 2.65, 2.35 and 2.5 Å, and to H within 2.45, 2.2 and 2.25, and H to O within 1.3.", "film's_making": "The film is modelled by 8 cubic, periodic and stoichiometric cells of 174 atoms, with no surface and no hydrogen of their own. A learned potential cooled each from a melt, at 10 K/ps from 1,900 to 700 K, at no pressure. r²SCAN relaxed the cells to zero pressure, though a cube keeps a shear stress of about 1 GPa, and aged them: it put a vacancy (neutral, and +2) or a proton at each O, or a hydride beside each metal atom, relaxed, undid that and relaxed again, and kept any form that was over 0.04 eV lower with no O–O or metal–metal bond. A wider search can still find lower ones. A sputtered or ALD film isn't made so, and its structure may differ.", "known_errors": "Such a form is almost never the stable one, and many sites have none. Of about 2,100, 99% lay over the mean of the two neighbouring charges in HSE06, and a neutral H atom by 1.7 to 3.2 eV. In eight small radicals in r²SCAN, each element's largest principal values were on average within 3% of those of PySCF with all electrons. In another, whose spin lies in a p orbital of O, r²SCAN's isotropic part there was 50% too large, and HSE06's 4%. At a Zn with spin in its d shell, the core's term that is left out can exceed the isotropic coupling. In six defects' cells in r²SCAN, four k-points moved the largest isotropic coupling by at most 3%, though in three the gap closed, so a larger cell, which wasn't tried, might not hold the electron so. LAK's and HSE06's values are at r²SCAN's structure, and would differ at their own. No second code has repeated a film.", "lab_check": "Against the largest principal values at ten nuclei, of interstitial Zn in ZnSe, H in CaF₂, muonium in MgO and the radicals ZnH, GaO and InO, HSE06's median miss was 5%, with eight within 30%, which passes our bars of 15% and three quarters. r²SCAN's was 5%, and LAK's 6%. But the only Ga and In among them, in GaO and InO, were 46 and 68% too small in HSE06, 30 and 44% in r²SCAN, and 10 and 12% in LAK. We found no measured coupling of a vacancy, or in a film.", "series": "Hyperfine couplings: oxygen vacancies in amorphous Ga–Zn oxide (Ga:Zn = 5:1)", "cell": {"name": "cell 2, site 108", "atoms_with_no_defect": "Ga60 Zn12 O102", "side_Å": 12.89, "film's_density_g/cm³": 5.2}, "charge": "+1", "metals_about_the_vacant_site_in_the_perfect_film": "Ga3Zn", "atoms_within_4_Å_of_the_defect_or_described_below,_by_their_numbers_in_this_cell,_xyz_in_Å": "the vacant site: 0.00 0.00 0.00; Ga 8: -0.57 0.55 -1.34; Zn 67: 1.98 -0.86 0.39; O 157: -2.22 -0.24 -0.65; O 85: -0.66 2.26 -0.65; O 133: 0.76 -2.27 -0.51; Ga 20: -2.10 -0.55 1.19; Ga 51: -0.25 2.23 1.15; O 119: -1.48 1.00 1.96; O 135: 1.47 -0.71 2.25; O 123: -1.03 -1.89 1.86; O 89: 1.51 1.90 1.52; O 142: 2.93 -0.06 -1.10; Ga 38: -0.36 -3.14 0.66; O 153: -0.70 0.69 -3.16; Ga 42: 0.49 -2.71 -2.28; Ga 12: 0.28 -1.70 3.23; O 104: -1.12 -2.24 -2.92; Ga 10: 2.22 0.76 3.11; Ga 47: -3.93 0.28 -1.05; Zn 71: -1.16 4.05 -1.19", "electrons": "one more than O²⁻, OH⁻, H⁻ and H₂ need", "spin's_spread": {"r²SCAN": 0.024, "LAK": 0.025, "HSE06": 0.021}, "atom_with_the_most_spin_in_its_sphere": {"r²SCAN": "Ga 8", "LAK": "Ga 8", "HSE06": "Ga 8"}, "nuclei,_which_are_any_H_and_the_atoms_with_the_most_spin_or_contact_density": [{"nucleus": "⁶⁹Ga of atom 8", "neighbours": "O at 1.83, 1.85 and 1.95 Å; nearest metal Ga at 3.02 Å", "from_the_defect_Å": 1.55, "in_the_perfect_film": "O at 1.77, 1.84, 1.86 and 1.88 Å; nearest metal Ga at 2.70 Å", "moved_from_there_Å": 0.39, "spin_in_s,_p_and_d": {"r²SCAN": "0.171 0.126 0.001", "LAK": "0.176 0.123 -0.001", "HSE06": "0.177 0.127 0.004"}, "isotropic_coupling_MHz": {"r²SCAN": 3383, "LAK": 3530, "HSE06": 3457}, "principal_values_MHz": {"r²SCAN": [3305, 3306, 3538], "LAK": [3448, 3448, 3693], "HSE06": [3376, 3377, 3617]}}, {"nucleus": "¹⁷O of atom 85", "neighbours_(and_how_many_O_each_metal_has)": "Ga at 1.85 Å (3 O), Ga at 1.85 Å (4 O), Zn at 1.94 Å (3 O)", "from_the_defect_Å": 2.44, "in_the_perfect_film": "Ga at 1.84 Å (4 O), Ga at 1.87 Å (4 O), Zn at 1.94 Å (4 O)", "moved_from_there_Å": 0.21, "spin_in_s,_p_and_d": {"r²SCAN": "0.009 0.055 0.000", "LAK": "0.009 0.059 0.000", "HSE06": "0.009 0.053 0.000"}, "isotropic_coupling_MHz": {"r²SCAN": -81, "LAK": -82, "HSE06": -82}, "principal_values_MHz": {"r²SCAN": [-69, -70, -104], "LAK": [-70, -71, -104], "HSE06": [-70, -71, -105]}}, {"nucleus": "¹⁷O of atom 153", "neighbours_(and_how_many_O_each_metal_has)": "Ga at 1.83 Å (3 O), Ga at 1.87 Å (4 O), Zn at 1.89 Å (4 O)", "from_the_defect_Å": 3.31, "in_the_perfect_film": "Ga at 1.77 Å (4 O), Zn at 1.86 Å (4 O), Ga at 1.88 Å (4 O)", "moved_from_there_Å": 0.14, "spin_in_s,_p_and_d": {"r²SCAN": "0.006 0.054 0.000", "LAK": "0.006 0.058 0.000", "HSE06": "0.006 0.052 0.000"}, "isotropic_coupling_MHz": {"r²SCAN": -50.2, "LAK": -52.4, "HSE06": -49.6}, "principal_values_MHz": {"r²SCAN": [-38.8, -38.9, -72.7], "LAK": [-41.0, -41.2, -74.8], "HSE06": [-38.3, -38.7, -71.9]}}, {"nucleus": "⁶⁹Ga of atom 47", "neighbours": "O at 1.82, 1.84, 1.84 and 1.85 Å; nearest metal Ga at 2.80 Å", "from_the_defect_Å": 4.08, "in_the_perfect_film": "O at 1.79, 1.82, 1.83 and 1.83 Å; nearest metal Ga at 2.77 Å", "moved_from_there_Å": 0.18, "spin_in_s,_p_and_d": {"r²SCAN": "0.008 0.007 0.000", "LAK": "0.007 0.007 0.000", "HSE06": "0.007 0.007 0.000"}, "isotropic_coupling_MHz": {"r²SCAN": 153, "LAK": 142, "HSE06": 136}, "principal_values_MHz": {"r²SCAN": [148, 148, 162], "LAK": [137, 137, 151], "HSE06": [131, 131, 144]}}, {"nucleus": "⁶⁷Zn of atom 71", "neighbours": "O at 1.92, 1.94 and 1.97 Å; nearest metal Ga at 3.10 Å", "from_the_defect_Å": 4.38, "in_the_perfect_film": "O at 1.92, 1.94, 2.03 and 2.08 Å; nearest metal Ga at 3.07 Å", "moved_from_there_Å": 0.63, "spin_in_s,_p_and_d": {"r²SCAN": "0.008 0.005 0.001", "LAK": "0.008 0.005 0.001", "HSE06": "0.008 0.005 0.001"}, "isotropic_coupling_MHz": {"r²SCAN": 37.6, "LAK": 34.3, "HSE06": 33.5}, "principal_values_MHz": {"r²SCAN": [36.3, 36.9, 39.5], "LAK": [33.0, 33.7, 36.3], "HSE06": [32.3, 32.8, 35.4]}}, {"nucleus": "⁶⁷Zn of atom 67", "neighbours": "O at 1.94, 1.94, 2.07 and 2.20 Å; nearest metal Ga at 3.12 Å", "from_the_defect_Å": 2.19, "in_the_perfect_film": "O at 1.99, 2.01, 2.01, 2.07 and 2.38 Å; nearest metal Ga at 3.16 Å", "moved_from_there_Å": 0.23, "spin_in_s,_p_and_d": {"r²SCAN": "0.002 0.002 0.006", "LAK": "0.001 0.001 0.007", "HSE06": "0.002 0.003 0.005"}, "isotropic_coupling_MHz": {"r²SCAN": 7.1, "LAK": 2.8, "HSE06": 8.5}, "principal_values_MHz": {"r²SCAN": [5.2, 6.5, 9.8], "LAK": [0.7, 2.1, 5.6], "HSE06": [6.7, 7.7, 11.2]}}], "ESR_pattern's_standard_deviation_mT": {"whole": {"r²SCAN": 135.3, "LAK": 141.2, "HSE06": 138.2}, "without_the_nucleus_that_adds_most": {"r²SCAN": 6.3, "LAK": 5.8, "HSE06": 5.6}}, "run_times": ["r²SCAN single point with spin, and hyperfine couplings, in VASP (173 atoms): 1,434 s on 16 vCPUs (Intel Xeon).", "LAK single point with spin, and hyperfine couplings, in VASP (173 atoms): 2,210 s on 16 vCPUs (Intel Xeon).", "HSE06 single point with spin, and hyperfine couplings, in VASP (173 atoms): 5,030 s on 32 vCPUs (AMD EPYC)."]}